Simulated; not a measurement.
{"formula": "BaRhIr2Ga4", "space_group": "R-3m", "property": "electric field gradients and quadrupole couplings", "method": {"name": "r²SCAN", "program": "dft", "known_error": "These runs use's own PAW data, which differ from the ground state's."}, "notes": ["The gradients are for atoms at rest. Vzz is the tensor's principal value of largest size. A coupling is the size of eQVzz/h, for the isotope's tabulated quadrupole moment Q (Stone, IAEA, INDC(NDS)-0833, 2021). A site's number counts its element's sites in the structure's order.", "Spin–orbit coupling is left out, which can move the gradients at and beside Ir. In our tests it moved some heavy elements' by next to nothing, and Bi's in Bi₂Se₃ by over half."], "caution": "Some of these results are doubtful; see the notes after them.", "structure": {"cell": {"a": 4.236, "c": 28.881}, "sites": [["Ba", "3a", 0, 0, 0], ["Rh", "3b", 0, 0, 0.5], ["Ir", "6c", 0, 0, 0.2266], ["Ga", "6c", 0, 0, 0.1344], ["Ga", "6c", 0, 0, 0.4121]], "relaxed_in": "r²SCAN", "starting_structure": "a calculated one from the Alexandria database"}, "values": {"sites": {"Ba": {"Vzz_1e21_V_per_m2": -7.58, "asymmetry": 0.0, "isotope": "137Ba", "quadrupole_coupling_size_MHz": 43.3, "highest_NQR_line_MHz": 21.6}, "Rh": {"Vzz_1e21_V_per_m2": -2.13, "asymmetry": 0.0}, "Ir": {"Vzz_1e21_V_per_m2": -0.36, "asymmetry": 0.0, "Vzz_axis": "along c (towards a neighbouring Ga)", "isotope": "191Ir", "quadrupole_coupling_size_MHz": 7.07, "highest_NQR_line_MHz": 3.53}, "Ga1": {"Vzz_1e21_V_per_m2": 4.51, "asymmetry": 0.0, "isotope": "69Ga", "quadrupole_coupling_size_MHz": 18.6, "highest_NQR_line_MHz": 9.32}, "Ga2": {"Vzz_1e21_V_per_m2": 2.7, "asymmetry": 0.0, "isotope": "69Ga", "quadrupole_coupling_size_MHz": 11.1, "highest_NQR_line_MHz": 5.57}}}, "ground_state": {"method": "r²SCAN", "program": "dft", "energy_above_hull_meV_per_atom": 69, "magnetic_order": "none"}, "notes_on_the_results": {"notes": ["By Löwdin's projections in the DFT code, Ir's d orbitals hold 8.13 electrons, and dxy + dx²−y² − (dxz + dyz)/2 − dz² is −0.04, with z along the axis of Vzz. These counts move charge from anions to cations, so they compare only between sites with like neighbours, and to about 0.03 electron. A positive imbalance makes Vzz more positive, but uneven p orbitals, which aren't counted, often outweigh it.", "The gradient at Ir is less sure than the known error says.", "At Ba, Rh, Ga1 and Ga2, a coarser mesh of k-points may change the gradient by up to a quarter, or by 0.04 × 10²¹ V/m² where it is small."]}, "run_times": {"this_property": ["r²SCAN single point with electric field gradients (8 atoms, 3,267 k-points): 71 s on 4 vCPUs (Intel Xeon).", "r²SCAN single point with electric field gradients on a coarser k-mesh as a check (8 atoms, 1,350 k-points): 85 s on 4 vCPUs (Intel Xeon).", "r²SCAN single point (8 atoms, 722 k-points): 17 s on 4 vCPUs (AMD EPYC).", "Together these used 12 vCPU-minutes."]}}